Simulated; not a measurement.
{"material": "amorphous Si₅₈Al₂₄Sr₁₁B₇ oxide", "family": "silicate glasses and oxynitrides", "design": {"base": "Si", "second": "Sr", "second_percent": 11, "third": "B", "third_percent": 7, "fourth": "Al", "fourth_percent": 24, "nitrogen": 0}, "nominal_atomic_percent": {"Al": 8.78, "B": 2.56, "O": 63.44, "Si": 21.21, "Sr": 4.02}, "method": "One cell of this glass, which learned potentials quenched from the melt and DFT then relaxed. One cell's values scatter about the glass's. Springs kept the hot anions from pairing. So fast a quench leaves more disorder than a real glass has, and the composition may really crystallise or unmix. VASP then calculated the cells in r²SCAN+rVV10 at one k-point, without spin. A cell counts as relaxed if no force is over 0.15 eV/Å. A learned potential proposes how the ions follow a strain or a field, and directions in which it slides are pinned. That can leave one cell's modulus a fifth too high. The moduli are Voigt's averages, an upper bound. Neighbours are counted within 1.32 times the cation's usual distance to its three nearest anions, and their means are over the cations. The mean bond length averages each kind of bond's median. The formation energy is from the elements' crystals and molecules, whose runs had their own cutoff and k-meshes, with no correction. The electrons' responses are plain r²SCAN's. The spectrum is of independent electrons on a finer mesh, with the empty bands raised by HSE06's shift. Tauc's line is fitted where α is 30,000 to 200,000 per cm, and no gap is given where it ends well below the cells' lowest transitions. The index is at 633 nm, from ε∞ in a finite field, with that spectrum's dispersion.", "check_against_measurements": {"summary": "Against measurements on dense films and bulk glasses of oxides and oxynitrides, this method's mean error, and its root-mean-square error in a change, were: density 1% low and 5% (45 cases); Young's modulus 18% low and 21% (29 cases); index 1% high and 3% (34 cases); dielectric constant κ 3% low and 37% (76 cases); Tauc gap 13% low and 23% (31 cases, and 1 with no value). Over amorphous materials of all sorts, they were 1% high and 2% for 50 bond lengths, and 1% high and 13% for 53 coordination numbers. No formation energy or thermal conductivity was compared.", "properties": {"density": {"bar": "met", "least_change_taken_as_resolved": "12%"}, "Young's modulus": {"bar": "missed, with an error in a change of 21% (23% among films), against a bar of 11% and 64% for predicting no change", "least_change_taken_as_resolved": "26%"}, "refractive index": {"bar": "missed, with an error in a change of 4.1% among films, against a bar of 3.5% and 19% for predicting no change", "least_change_taken_as_resolved": "7%"}, "dielectric constant κ": {"bar": "missed, with an error in a change of 37% (45% among films), against a bar of 15% and 90% for predicting no change", "least_change_taken_as_resolved": "57%"}, "Tauc gap": {"bar": "missed, with an error in a change of 23%, against a bar of 9% and 39% for predicting no change", "least_change_taken_as_resolved": "26%"}, "mean bond length": {"bar": "missed, with an error in a change of 2.7% among films, against a bar of 2% and 22% for predicting no change", "least_change_taken_as_resolved": "4%"}, "mean coordination number": {"bar": "missed, with an error in a change of 13% (15% among films), against a bar of 10% and 69% for predicting no change", "least_change_taken_as_resolved": "17%"}}}, "atoms_in_the_cell": {"Al": 8, "B": 2, "O": 61, "Si": 21, "Sr": 4}, "density_g_per_cm3": 2.631, "youngs_modulus_gpa": 63.635, "mean_coordination": 4.257, "mean_bond_length_angstrom": 1.808, "formation_energy_ev_per_atom": -3.066, "static_dielectric_constant": 6.823, "refractive_index": 1.528, "tauc_gap_ev": 6.923, "bulk_modulus_gpa": 38.481, "shear_modulus_gpa": 25.986, "electronic_dielectric_constant": 2.308, "hse06_gap_between_levels_at_gamma_ev": 5.984, "failures": [], "structure_from_the_learned_potential": {"cubic_cell_side_angstrom": 11.139, "positions_angstrom": {"Al": [[1.77, 9.177, 1.27], [4.912, 1.506, 10.068], [8.856, 6.541, 7.399], [9.803, 1.531, 5.521], [8.236, 0.73, 2.892], [0.159, 6.039, 5.874], [0.736, 1.125, 10.052], [1.434, 6.154, 8.589]], "B": [[2.26, 4.666, 4.346], [9.569, 2.602, 0.092]], "O": [[8.861, 8.615, 0.975], [9.506, 6.233, 0.132], [7.034, 1.957, 2.71], [2.281, 5.107, 9.738], [1.363, 2.65, 9.339], [5.178, 8.73, 4.554], [5.575, 8.873, 0.614], [1.215, 5.455, 4.599], [2.028, 0.566, 11.023], [4.626, 0.52, 0.375], [8.71, 0.389, 6.157], [3.12, 1.802, 2.068], [7.561, 10.638, 3.968], [2.342, 0.255, 7.424], [5.162, 2.77, 4.273], [0.653, 2.477, 2.544], [1.201, 7.905, 2.403], [4.914, 8.371, 7.293], [9.647, 1.558, 3.699], [4.708, 7.762, 9.689], [7.517, 4.136, 4.258], [5.829, 4.37, 2.321], [2.602, 7.305, 8.031], [2.478, 4.306, 2.992], [10.523, 1.75, 10.918], [2.887, 8.051, 0.423], [5.61, 4.195, 6.309], [9.486, 5.64, 5.695], [8.819, 3.213, 10.233], [4.731, 0.496, 8.619], [1.944, 3.649, 0.587], [4.82, 5.795, 8.096], [6.804, 9.761, 6.469], [9.068, 9.035, 5.536], [2.895, 10.349, 1.923], [0.333, 9.905, 6.496], [3.911, 2.93, 10.062], [4.006, 2.111, 6.592], [6.914, 4.076, 8.544], [9.379, 2.995, 1.418], [6.736, 4.668, 11.039], [9.25, 3.115, 5.983], [10.046, 4.119, 3.673], [7.194, 6.237, 7.056], [3.143, 4.213, 5.285], [10.453, 7.434, 7.041], [0.21, 1.384, 6.277], [7.391, 6.458, 1.71], [0.077, 0.298, 8.676], [10.287, 9.436, 3.035], [8.726, 7.732, 9.036], [0.744, 5.225, 7.298], [9.92, 6.866, 2.627], [0.114, 7.789, 4.831], [0.261, 6.892, 9.735], [6.543, 2.055, 10.215], [8.968, 11.133, 1.501], [4.44, 10.713, 6.115], [9.476, 5.441, 8.666], [0.172, 9.763, 0.693], [4.853, 6.317, 0.828]], "Si": [[5.262, 9.311, 6.0], [10.251, 2.814, 2.764], [2.457, 3.548, 10.115], [8.852, 7.038, 1.38], [2.104, 3.03, 2.08], [3.906, 0.62, 7.229], [4.454, 3.317, 5.628], [4.49, 7.798, 0.177], [6.193, 5.456, 1.187], [6.163, 5.097, 7.52], [7.996, 10.269, 5.496], [8.981, 4.295, 4.909], [9.785, 6.663, 9.703], [4.171, 7.266, 8.219], [9.889, 9.826, 1.465], [10.543, 8.704, 6.052], [0.754, 0.181, 7.228], [3.152, 0.536, 1.011], [10.968, 7.979, 3.224], [6.414, 3.285, 3.378], [7.198, 3.491, 10.027]], "Sr": [[6.69, 9.24, 9.354], [1.378, 6.049, 0.778], [5.363, 10.081, 2.667], [10.485, 3.331, 8.135]]}}, "structure_relaxed_by_dft": {"cubic_cell_side_angstrom": 11.077, "positions_angstrom": {"Al": [[1.717, 9.166, 1.218], [4.92, 1.449, 10.001], [8.827, 6.544, 7.363], [9.734, 1.535, 5.525], [8.186, 0.731, 2.888], [0.18, 6.003, 5.859], [0.705, 1.067, 10.013], [1.399, 6.081, 8.57]], "B": [[2.27, 4.65, 4.325], [9.505, 2.61, 0.104]], "O": [[8.771, 8.576, 0.961], [9.328, 6.171, 0.142], [7.007, 1.959, 2.667], [2.308, 5.037, 9.669], [1.335, 2.583, 9.278], [5.17, 8.646, 4.49], [5.578, 8.831, 0.597], [1.25, 5.469, 4.582], [2.02, 0.557, 10.987], [4.622, 0.478, 0.372], [8.66, 0.382, 6.166], [3.169, 1.781, 2.083], [7.523, 10.578, 3.966], [2.362, 0.272, 7.394], [5.159, 2.719, 4.264], [0.69, 2.417, 2.558], [1.144, 7.869, 2.321], [4.824, 8.32, 7.213], [9.6, 1.531, 3.705], [4.688, 7.739, 9.608], [7.491, 4.154, 4.17], [5.72, 4.334, 2.29], [2.533, 7.264, 8.01], [2.474, 4.298, 2.957], [10.413, 1.722, 10.818], [2.862, 8.094, 0.36], [5.609, 4.233, 6.221], [9.432, 5.64, 5.67], [8.753, 3.265, 10.216], [4.769, 0.412, 8.566], [1.964, 3.565, 0.569], [4.763, 5.758, 8.042], [6.755, 9.68, 6.449], [9.026, 8.964, 5.545], [2.865, 10.28, 1.948], [0.384, 9.878, 6.391], [3.903, 2.851, 9.95], [4.065, 2.113, 6.617], [6.868, 4.066, 8.473], [9.375, 3.006, 1.436], [6.614, 4.689, 10.948], [9.137, 3.107, 5.968], [10.052, 4.079, 3.709], [7.151, 6.273, 7.033], [3.123, 4.142, 5.259], [10.472, 7.398, 7.016], [0.2, 1.413, 6.292], [7.25, 6.452, 1.729], [0.087, 0.2, 8.645], [10.209, 9.413, 3.0], [8.719, 7.713, 8.974], [0.729, 5.143, 7.272], [9.774, 6.84, 2.654], [0.122, 7.755, 4.775], [0.262, 6.768, 9.773], [6.529, 2.048, 10.158], [8.871, 0.024, 1.47], [4.425, 10.661, 6.026], [9.407, 5.409, 8.616], [0.133, 9.769, 0.643], [4.718, 6.301, 0.824]], "Si": [[5.225, 9.238, 5.933], [10.23, 2.782, 2.782], [2.451, 3.472, 10.029], [8.728, 7.001, 1.391], [2.128, 2.987, 2.075], [3.93, 0.6, 7.185], [4.462, 3.298, 5.608], [4.458, 7.804, 0.148], [6.076, 5.445, 1.18], [6.13, 5.11, 7.463], [7.955, 10.198, 5.492], [8.927, 4.294, 4.886], [9.716, 6.604, 9.688], [4.108, 7.227, 8.162], [9.795, 9.793, 1.431], [10.528, 8.66, 6.009], [0.773, 0.181, 7.196], [3.154, 0.515, 1.027], [10.868, 7.938, 3.182], [6.37, 3.276, 3.338], [7.137, 3.508, 9.968]], "Sr": [[6.672, 9.219, 9.245], [1.659, 5.995, 0.831], [5.354, 10.029, 2.642], [10.387, 3.293, 8.125]]}}, "run_times": ["melt and quench on the learned potential PET-MAD-S 1.6 (with VASP's single points, to correct its pressure), 6 runs (96 to 101 atoms): 4,794 to 9,386 s each on 4 vCPUs (AMD EPYC).", "r²SCAN+rVV10 relaxation in VASP, 6 runs (96 to 101 atoms): 223 to 1,555 s each on 16 vCPUs (AMD EPYC, Intel Xeon).", "r²SCAN response to a field in VASP, 4 runs (96 to 101 atoms): 1,153 to 2,056 s each on 16 vCPUs (AMD EPYC).", "r²SCAN+rVV10 force constants in VASP, 4 runs (96 to 101 atoms): 466 to 943 s each on 16 vCPUs (AMD EPYC, Intel Xeon).", "r²SCAN+rVV10 elastic constants in VASP, 6 runs (96 to 101 atoms): 745 to 1,012 s each on 16 vCPUs (AMD EPYC, Intel Xeon).", "HSE06 levels in VASP, 4 runs (96 to 101 atoms): 112 to 169 s each on 16 vCPUs (AMD EPYC, Intel Xeon).", "r²SCAN optical spectrum in VASP, 4 runs (96 to 101 atoms): 430 to 806 s each on 16 vCPUs (AMD EPYC, Intel Xeon)."]}